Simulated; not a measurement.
{"material": "amorphous Y₀.₆B₀.₄O₁.₅ on 4H-SiC", "family": "amorphous insulators on GaN and silicon carbide", "design": {"channel": "4H-SiC", "host": "Y", "guest": "B", "share": 0.4, "nitrogen": 0}, "what": "one periodic stack of amorphous Y₀.₆B₀.₄O₁.₅ and 4H-SiC(0001), with two interfaces", "formula": "Y24B16C120H24O72Si120", "method": "Quenched from the melt with the learned potential PET-MAD, and partly relaxed in r²SCAN with the channel's inner planes held. The barriers use this stack's line-up, HSE06 edges for the channel, and dielectric-dependent PBE0 edges for the vibrating glass. The channel is two mirrored halves, whose backs are capped with hydrogen and face each other across a gap.", "check_against_measurements": {"summary": "Barriers for holes were compared with 18 photoemission values from three groups, mostly of simple oxides on GaN. A change of insulator within one group's values was 0.63 eV off, against 1.03 eV for predicting no change, but among the metal oxides alone it was hardly better than predicting no change. Barriers for electrons failed the same check (1.6 eV off, no better than no change), and oxynitrides, the interface's own dipole and the other properties are unchecked.", "properties": {"barrier for holes": {"bar": "missed, with an error in a change of 0.63 eV, where 0.5 was allowed and predicting no change gives 1.03", "least_change_taken_as_resolved": "0.65 eV"}}, "failed": {"barrier for electrons": "an error in a change of 1.63 eV, against a bar of 0.50 and 1.60 for predicting no change"}}, "known_limit": "Against 12 measured cases on GaN and SiC, ten of this method's conduction edges were within about 0.8 eV, as often high as low. MgO's was about 3 eV too low, and that of an oxide of Al and Ti 1.5 eV too high. So a change in the barrier for electrons between insulators was no better than predicting none.", "caveats": ["By our own rule, a cell is partly crystallised if its cations' strongest Bragg peak is over half a perfect crystal's. Glassy ones have 0.15 to 0.4 of it, and some lie between.", "The hybrid's gaps of these glasses can miss those of real films by about 2 eV either way. Silica's is 9.9 eV against a measured 8.9 (Afanas'ev and Stesmans, 2000), and MgO's barriers on GaN are 2.3 eV for holes and 0.1 for electrons, against a measured 1.2 and 2.8 (Supardan and colleagues, 2019)."], "quench_ps": 13.8, "partly_crystallised": false, "strongest_bragg_peak_of_the_cations": 0.223, "barriers_ev": {"electrons": 0.88, "holes": 2.802}, "r2scan_gap_at_one_k_point_ev": 3.054, "largest_force_left_ev_angstrom": 0.067, "structure_from_learned_potential": {"lattice_angstrom": [[9.228, 5.328, 0.0], [-9.228, 5.328, 0.0], [0.0, 0.0, 44.217]], "sites_fractional": [["Si", 0.9963, 0.4952, 0.619], ["Si", 0.1704, 0.8369, 0.6206], ["Si", 0.0006, 0.9956, 0.6208], ["Si", 0.1676, 0.3326, 0.6188], ["Si", 0.3316, 0.6661, 0.6198], ["Si", 0.3344, 0.1687, 0.6201], ["Si", 0.5008, 0.5004, 0.6203], ["Si", 0.6666, 0.8313, 0.6206], ["Si", 0.5002, 0.9987, 0.619], ["Si", 0.6709, 0.3341, 0.6184], ["Si", 0.8358, 0.6648, 0.6201], ["Si", 0.8331, 0.1618, 0.6196], ["C", 0.1636, 0.6653, 0.6065], ["C", 0.3349, 0.0015, 0.6054], ["C", 0.166, 0.1647, 0.6058], ["C", 0.3347, 0.4996, 0.6055], ["C", 0.4999, 0.8318, 0.6055], ["C", 0.5031, 0.3347, 0.6062], ["C", 0.6683, 0.6652, 0.6064], ["C", 0.8345, 0.9972, 0.6058], ["C", 0.6683, 0.1661, 0.6056], ["C", 0.8342, 0.4997, 0.6046], ["C", 0.0012, 0.8314, 0.606], ["C", 0.9994, 0.3308, 0.6055], ["Si", 0.1659, 0.6666, 0.5632], ["Si", 0.3332, 0.0001, 0.5629], ["Si", 0.1662, 0.1659, 0.5631], ["Si", 0.3339, 0.5001, 0.5629], ["Si", 0.5, 0.833, 0.563], ["Si", 0.5005, 0.3337, 0.563], ["Si", 0.6669, 0.6665, 0.5633], ["Si", 0.8336, 0.9994, 0.5631], ["Si", 0.6669, 0.1665, 0.5627], ["Si", 0.8335, 0.5003, 0.5623], ["Si", 0.0001, 0.8331, 0.5632], ["Si", 0.9998, 0.3327, 0.5627], ["C", 0.1667, 0.5, 0.5487], ["C", 0.3333, 0.8333, 0.5487], ["C", 0.1667, 1.0, 0.5487], ["C", 0.3333, 0.3333, 0.5487], ["C", 0.5, 0.6667, 0.5487], ["C", 0.5, 0.1667, 0.5487], ["C", 0.6667, 0.5, 0.5487], ["C", 0.8333, 0.8333, 0.5487], ["C", 0.6667, 1.0, 0.5487], ["C", 0.8333, 0.3333, 0.5487], ["C", 0.0, 0.6667, 0.5487], ["C", 0.0, 0.1667, 0.5487], ["Si", 0.1667, 0.5, 0.5059], ["Si", 0.3333, 0.8333, 0.5059], ["Si", 0.1667, 1.0, 0.5059], ["Si", 0.3333, 0.3333, 0.5059], ["Si", 0.5, 0.6667, 0.5059], ["Si", 0.5, 0.1667, 0.5059], ["Si", 0.6667, 0.5, 0.5059], ["Si", 0.8333, 0.8333, 0.5059], ["Si", 0.6667, 1.0, 0.5059], ["Si", 0.8333, 0.3333, 0.5059], ["Si", 0.0, 0.6667, 0.5059], ["Si", 0.0, 0.1667, 0.5059], ["C", 0.1667, 0.6667, 0.4916], ["C", 0.3333, 0.0, 0.4916], ["C", 0.1667, 0.1667, 0.4916], ["C", 0.3333, 0.5, 0.4916], ["C", 0.5, 0.8333, 0.4916], ["C", 0.5, 0.3333, 0.4916], ["C", 0.6667, 0.6667, 0.4916], ["C", 0.8333, 0.0, 0.4916], ["C", 0.6667, 0.1667, 0.4916], ["C", 0.8333, 0.5, 0.4916], ["C", 0.0, 0.8333, 0.4916], ["C", 0.0, 0.3333, 0.4916], ["Si", 0.1667, 0.6667, 0.4489], ["Si", 0.3333, 0.0, 0.4489], ["Si", 0.1667, 0.1667, 0.4489], ["Si", 0.3333, 0.5, 0.4489], ["Si", 0.5, 0.8333, 0.4489], ["Si", 0.5, 0.3333, 0.4489], ["Si", 0.6667, 0.6667, 0.4489], ["Si", 0.8333, 0.0, 0.4489], ["Si", 0.6667, 0.1667, 0.4489], ["Si", 0.8333, 0.5, 0.4489], ["Si", 0.0, 0.8333, 0.4489], ["Si", 0.0, 0.3333, 0.4489], ["C", 1.0, 0.5, 0.4348], ["C", 0.1667, 0.8333, 0.4348], ["C", 0.0, 0.0, 0.4348], ["C", 0.1667, 0.3333, 0.4348], ["C", 0.3333, 0.6667, 0.4348], ["C", 0.3333, 0.1667, 0.4348], ["C", 0.5, 0.5, 0.4348], ["C", 0.6667, 0.8333, 0.4348], ["C", 0.5, 1.0, 0.4348], ["C", 0.6667, 0.3333, 0.4348], ["C", 0.8333, 0.6667, 0.4348], ["C", 0.8333, 0.1667, 0.4348], ["Si", 1.0, 0.5, 0.392], ["Si", 0.1667, 0.8333, 0.392], ["Si", 0.0, 0.0, 0.392], ["Si", 0.1667, 0.3333, 0.392], ["Si", 0.3333, 0.6667, 0.392], ["Si", 0.3333, 0.1667, 0.392], ["Si", 0.5, 0.5, 0.392], ["Si", 0.6667, 0.8333, 0.392], ["Si", 0.5, 1.0, 0.392], ["Si", 0.6667, 0.3333, 0.392], ["Si", 0.8333, 0.6667, 0.392], ["Si", 0.8333, 0.1667, 0.392], ["C", 0.1667, 0.6667, 0.3777], ["C", 0.3333, 0.0, 0.3777], ["C", 0.1667, 0.1667, 0.3777], ["C", 0.3333, 0.5, 0.3777], ["C", 0.5, 0.8333, 0.3777], ["C", 0.5, 0.3333, 0.3777], ["C", 0.6667, 0.6667, 0.3777], ["C", 0.8333, 0.0, 0.3777], ["C", 0.6667, 0.1667, 0.3777], ["C", 0.8333, 0.5, 0.3777], ["C", 0.0, 0.8333, 0.3777], ["C", 0.0, 0.3333, 0.3777], ["H", 0.1667, 0.6667, 0.3535], ["H", 0.3333, 0.0, 0.3535], ["H", 0.1667, 0.1667, 0.3535], ["H", 0.3333, 0.5, 0.3535], ["H", 0.5, 0.8333, 0.3535], ["H", 0.5, 0.3333, 0.3535], ["H", 0.6667, 0.6667, 0.3535], ["H", 0.8333, 0.0, 0.3535], ["H", 0.6667, 0.1667, 0.3535], ["H", 0.8333, 0.5, 0.3535], ["H", 0.0, 0.8333, 0.3535], ["H", 0.0, 0.3333, 0.3535], ["Si", 0.9978, 0.4988, 0.0031], ["Si", 0.1654, 0.837, 0.9978], ["Si", 0.0052, 0.0084, 0.0008], ["Si", 0.1681, 0.3349, 0.0012], ["Si", 0.3355, 0.6738, 0.9977], ["Si", 0.3284, 0.1719, 0.0003], ["Si", 0.5001, 0.5033, 0.9989], ["Si", 0.6689, 0.8352, 0.9999], ["Si", 0.5011, 0.0106, 0.9994], ["Si", 0.6666, 0.3394, 0.9991], ["Si", 0.838, 0.675, 0.9985], ["Si", 0.8353, 0.1758, 0.9999], ["C", 0.1668, 0.6703, 0.0131], ["C", 0.3311, 0.004, 0.0131], ["C", 0.1672, 0.1709, 0.0164], ["C", 0.3339, 0.5058, 0.0131], ["C", 0.5015, 0.8397, 0.0131], ["C", 0.4983, 0.3356, 0.0138], ["C", 0.6685, 0.669, 0.014], ["C", 0.8351, 0.0061, 0.0129], ["C", 0.6687, 0.1734, 0.0142], ["C", 0.8334, 0.5056, 0.0141], ["C", 0.0022, 0.8394, 0.0138], ["C", 0.0019, 0.3352, 0.0156], ["Si", 0.1673, 0.6679, 0.0565], ["Si", 0.3326, 0.0006, 0.0563], ["Si", 0.167, 0.1672, 0.0579], ["Si", 0.3337, 0.5015, 0.0563], ["Si", 0.5001, 0.8342, 0.0562], ["Si", 0.4996, 0.3336, 0.0566], ["Si", 0.667, 0.6667, 0.0565], ["Si", 0.8335, 0.0011, 0.0565], ["Si", 0.667, 0.1677, 0.0568], ["Si", 0.8326, 0.5011, 0.0568], ["Si", 0.0005, 0.8342, 0.0566], ["Si", 0.0003, 0.3331, 0.0577], ["C", 0.1667, 0.5, 0.0711], ["C", 0.3333, 0.8333, 0.0711], ["C", 0.1667, 1.0, 0.0711], ["C", 0.3333, 0.3333, 0.0711], ["C", 0.5, 0.6667, 0.0711], ["C", 0.5, 0.1667, 0.0711], ["C", 0.6667, 0.5, 0.0711], ["C", 0.8333, 0.8333, 0.0711], ["C", 0.6667, 1.0, 0.0711], ["C", 0.8333, 0.3333, 0.0711], ["C", 0.0, 0.6667, 0.0711], ["C", 0.0, 0.1667, 0.0711], ["Si", 0.1667, 0.5, 0.1139], ["Si", 0.3333, 0.8333, 0.1139], ["Si", 0.1667, 1.0, 0.1139], ["Si", 0.3333, 0.3333, 0.1139], ["Si", 0.5, 0.6667, 0.1139], ["Si", 0.5, 0.1667, 0.1139], ["Si", 0.6667, 0.5, 0.1139], ["Si", 0.8333, 0.8333, 0.1139], ["Si", 0.6667, 1.0, 0.1139], ["Si", 0.8333, 0.3333, 0.1139], ["Si", 0.0, 0.6667, 0.1139], ["Si", 0.0, 0.1667, 0.1139], ["C", 0.1667, 0.6667, 0.1281], ["C", 0.3333, 0.0, 0.1281], ["C", 0.1667, 0.1667, 0.1281], ["C", 0.3333, 0.5, 0.1281], ["C", 0.5, 0.8333, 0.1281], ["C", 0.5, 0.3333, 0.1281], ["C", 0.6667, 0.6667, 0.1281], ["C", 0.8333, 0.0, 0.1281], ["C", 0.6667, 0.1667, 0.1281], ["C", 0.8333, 0.5, 0.1281], ["C", 0.0, 0.8333, 0.1281], ["C", 0.0, 0.3333, 0.1281], ["Si", 0.1667, 0.6667, 0.1708], ["Si", 0.3333, 0.0, 0.1708], ["Si", 0.1667, 0.1667, 0.1708], ["Si", 0.3333, 0.5, 0.1708], ["Si", 0.5, 0.8333, 0.1708], ["Si", 0.5, 0.3333, 0.1708], ["Si", 0.6667, 0.6667, 0.1708], ["Si", 0.8333, 0.0, 0.1708], ["Si", 0.6667, 0.1667, 0.1708], ["Si", 0.8333, 0.5, 0.1708], ["Si", 0.0, 0.8333, 0.1708], ["Si", 0.0, 0.3333, 0.1708], ["C", 1.0, 0.5, 0.1849], ["C", 0.1667, 0.8333, 0.1849], ["C", 0.0, 0.0, 0.1849], ["C", 0.1667, 0.3333, 0.1849], ["C", 0.3333, 0.6667, 0.1849], ["C", 0.3333, 0.1667, 0.1849], ["C", 0.5, 0.5, 0.1849], ["C", 0.6667, 0.8333, 0.1849], ["C", 0.5, 1.0, 0.1849], ["C", 0.6667, 0.3333, 0.1849], ["C", 0.8333, 0.6667, 0.1849], ["C", 0.8333, 0.1667, 0.1849], ["Si", 1.0, 0.5, 0.2278], ["Si", 0.1667, 0.8333, 0.2278], ["Si", 0.0, 0.0, 0.2278], ["Si", 0.1667, 0.3333, 0.2278], ["Si", 0.3333, 0.6667, 0.2278], ["Si", 0.3333, 0.1667, 0.2278], ["Si", 0.5, 0.5, 0.2278], ["Si", 0.6667, 0.8333, 0.2278], ["Si", 0.5, 1.0, 0.2278], ["Si", 0.6667, 0.3333, 0.2278], ["Si", 0.8333, 0.6667, 0.2278], ["Si", 0.8333, 0.1667, 0.2278], ["C", 0.1667, 0.6667, 0.242], ["C", 0.3333, 0.0, 0.242], ["C", 0.1667, 0.1667, 0.242], ["C", 0.3333, 0.5, 0.242], ["C", 0.5, 0.8333, 0.242], ["C", 0.5, 0.3333, 0.242], ["C", 0.6667, 0.6667, 0.242], ["C", 0.8333, 0.0, 0.242], ["C", 0.6667, 0.1667, 0.242], ["C", 0.8333, 0.5, 0.242], ["C", 0.0, 0.8333, 0.242], ["C", 0.0, 0.3333, 0.242], ["H", 0.1667, 0.6667, 0.2662], ["H", 0.3333, 0.0, 0.2662], ["H", 0.1667, 0.1667, 0.2662], ["H", 0.3333, 0.5, 0.2662], ["H", 0.5, 0.8333, 0.2662], ["H", 0.5, 0.3333, 0.2662], ["H", 0.6667, 0.6667, 0.2662], ["H", 0.8333, 0.0, 0.2662], ["H", 0.6667, 0.1667, 0.2662], ["H", 0.8333, 0.5, 0.2662], ["H", 0.0, 0.8333, 0.2662], ["H", 0.0, 0.3333, 0.2662], ["B", 0.3046, 0.7112, 0.8811], ["O", 0.841, 0.6534, 0.6575], ["O", 0.9622, 0.9251, 0.875], ["O", 0.1804, 0.8547, 0.6576], ["O", 0.0182, 0.5281, 0.787], ["B", 0.8182, 0.7887, 0.8008], ["Y", 0.7526, 0.891, 0.8628], ["O", 0.1554, 0.8288, 0.9607], ["O", 0.2083, 0.9201, 0.8311], ["O", 0.9523, 0.6323, 0.7332], ["O", 0.3318, 0.8167, 0.9048], ["O", 0.2003, 0.1134, 0.8017], ["Y", 0.1268, 0.6404, 0.9321], ["O", 0.1529, 0.2683, 0.8709], ["O", 0.2911, 0.9665, 0.7816], ["Y", 0.9907, 0.7574, 0.8514], ["Y", 0.5085, 0.7292, 0.7556], ["O", 0.4778, 0.4871, 0.8613], ["O", 0.9413, 0.7594, 0.7942], ["O", 0.7243, 0.8923, 0.7329], ["O", 0.0224, 0.716, 0.8994], ["O", 0.499, 0.5007, 0.6581], ["Y", 0.5353, 0.8775, 0.935], ["Y", 0.6427, 0.97, 0.688], ["O", 0.6374, 0.7926, 0.9029], ["Y", 0.6615, 0.5194, 0.6909], ["O", 0.4877, 0.5384, 0.7221], ["O", 0.9779, 0.9751, 0.7225], ["O", 0.2169, 0.5755, 0.8919], ["O", 0.3197, 0.658, 0.656], ["O", 0.1569, 0.3347, 0.7182], ["B", 0.215, 0.2498, 0.8959], ["Y", 0.0516, 0.1705, 0.8255], ["Y", 0.0068, 0.1624, 0.6854], ["O", 0.3335, 0.1444, 0.7291], ["B", 0.0366, 0.4937, 0.8169], ["O", 0.5488, 0.9582, 0.7686], ["Y", 0.7882, 0.0626, 0.7682], ["O", 0.6073, 0.4477, 0.9021], ["O", 0.8302, 0.1556, 0.657], ["B", 0.1601, 0.1814, 0.9529], ["O", 0.5249, 0.1577, 0.8097], ["B", 0.8311, 0.8657, 0.723], ["O", 0.3012, 0.1781, 0.9625], ["O", 0.7906, 0.7361, 0.7102], ["B", 0.3819, 0.9692, 0.9017], ["O", 0.851, 0.6918, 0.9616], ["O", 0.2355, 0.8416, 0.7177], ["B", 0.8329, 0.3878, 0.6706], ["B", 0.4937, 0.4503, 0.7447], ["B", 0.2325, 0.0044, 0.8064], ["O", 0.5029, 0.0295, 0.9629], ["B", 0.4866, 0.4206, 0.8859], ["O", 0.5987, 0.4122, 0.7405], ["Y", 0.7905, 0.5336, 0.7716], ["O", 0.6618, 0.4143, 0.812], ["O", 0.405, 0.4123, 0.7693], ["O", 0.6967, 0.6877, 0.7789], ["O", 0.3409, 0.1799, 0.6565], ["O", 0.8479, 0.2069, 0.9625], ["B", 0.3001, 0.7578, 0.7206], ["O", 0.337, 0.6894, 0.9606], ["Y", 0.021, 0.4048, 0.7444], ["Y", 0.4966, 0.2256, 0.9304], ["Y", 0.1171, 0.7538, 0.7652], ["O", 0.6661, 0.8331, 0.657], ["Y", 0.3239, 0.5104, 0.686], ["O", 0.5985, 0.1435, 0.7123], ["Y", 0.3714, 0.0499, 0.6873], ["O", 0.5011, 0.5022, 0.9625], ["O", 0.9383, 0.3699, 0.9189], ["O", 0.0184, 0.2299, 0.7745], ["Y", 0.0098, 0.7974, 0.6912], ["O", 0.8265, 0.3748, 0.7016], ["O", 0.0769, 0.3931, 0.8234], ["O", 0.434, 0.7941, 0.7102], ["O", 0.1662, 0.3339, 0.6561], ["O", 0.8583, 0.9437, 0.8006], ["O", 0.1345, 0.1655, 0.9202], ["O", 0.6986, 0.3495, 0.6568], ["Y", 0.062, 0.9151, 0.9218], ["O", 0.0023, 0.9879, 0.6581], ["Y", 0.021, 0.3912, 0.8735], ["O", 0.9643, 0.4667, 0.6566], ["B", 0.7484, 0.2386, 0.7206], ["O", 0.5045, 0.0034, 0.656], ["O", 0.8673, 0.1517, 0.8569], ["Y", 0.6674, 0.6388, 0.9331], ["O", 0.0102, 0.5587, 0.8407], ["O", 0.6471, 0.0066, 0.8348], ["O", 0.2894, 0.0178, 0.9055], ["O", 0.3622, 0.3068, 0.8998], ["O", 0.3602, 0.7582, 0.8544], ["B", 0.9167, 0.34, 0.9485], ["Y", 0.4314, 0.8959, 0.816], ["O", 0.7416, 0.2687, 0.839], ["Y", 0.504, 0.1472, 0.759], ["O", 0.7664, 0.2848, 0.7534], ["B", 0.6376, 0.2804, 0.8209], ["O", 0.2358, 0.6366, 0.7396], ["O", 0.9858, 0.4704, 0.9659], ["O", 0.4474, 0.6963, 0.8012], ["O", 0.1608, 0.306, 0.9645], ["O", 0.8374, 0.167, 0.7181], ["O", 0.6638, 0.3419, 0.9627], ["B", 0.7448, 0.1419, 0.8439], ["O", 0.0369, 0.0376, 0.9639], ["Y", 0.5293, 0.552, 0.8164], ["Y", 0.1953, 0.1998, 0.7534], ["O", 0.6715, 0.8288, 0.9631], ["O", 0.7602, 0.7274, 0.8319], ["O", 0.5278, 0.0559, 0.9021]]}, "structure_after_r2scan": {"lattice_angstrom": [[9.228, 5.328, 0.0], [-9.228, 5.328, 0.0], [0.0, 0.0, 44.217]], "sites_fractional": [["Si", 0.9943, 0.4924, 0.6194], ["Si", 0.1679, 0.8334, 0.6205], ["Si", 0.9992, 0.9926, 0.6206], ["Si", 0.1648, 0.3291, 0.6189], ["Si", 0.3295, 0.6627, 0.6201], ["Si", 0.3336, 0.1664, 0.6204], ["Si", 0.4986, 0.4979, 0.6201], ["Si", 0.6656, 0.829, 0.6205], ["Si", 0.4988, 0.9953, 0.619], ["Si", 0.6692, 0.3312, 0.6185], ["Si", 0.8332, 0.6616, 0.6199], ["Si", 0.831, 0.1592, 0.6198], ["C", 0.1621, 0.6627, 0.6067], ["C", 0.3335, 0.999, 0.6057], ["C", 0.1651, 0.1623, 0.6059], ["C", 0.3323, 0.4966, 0.6056], ["C", 0.4983, 0.8289, 0.6056], ["C", 0.5018, 0.3325, 0.6063], ["C", 0.6665, 0.663, 0.6063], ["C", 0.8334, 0.9952, 0.6059], ["C", 0.6664, 0.1636, 0.6057], ["C", 0.8325, 0.4969, 0.6047], ["C", 0.9993, 0.8286, 0.6059], ["C", 0.9976, 0.3286, 0.6056], ["Si", 0.1655, 0.6659, 0.5633], ["Si", 0.3331, 0.9997, 0.563], ["Si", 0.1661, 0.1655, 0.5631], ["Si", 0.3334, 0.4996, 0.5629], ["Si", 0.4996, 0.8323, 0.5631], ["Si", 0.5004, 0.3333, 0.5631], ["Si", 0.6666, 0.6661, 0.5632], ["Si", 0.8335, 0.9992, 0.5632], ["Si", 0.6667, 0.1661, 0.5628], ["Si", 0.8333, 0.4998, 0.5624], ["Si", 0.9997, 0.8325, 0.5631], ["Si", 0.9994, 0.3323, 0.5628], ["C", 0.1667, 0.5, 0.5487], ["C", 0.3333, 0.8333, 0.5487], ["C", 0.1667, 1.0, 0.5487], ["C", 0.3333, 0.3333, 0.5487], ["C", 0.5, 0.6667, 0.5487], ["C", 0.5, 0.1667, 0.5487], ["C", 0.6667, 0.5, 0.5487], ["C", 0.8333, 0.8333, 0.5487], ["C", 0.6667, 1.0, 0.5487], ["C", 0.8333, 0.3333, 0.5487], ["C", 0.0, 0.6667, 0.5487], ["C", 0.0, 0.1667, 0.5487], ["Si", 0.1667, 0.5, 0.5059], ["Si", 0.3333, 0.8333, 0.5059], ["Si", 0.1667, 1.0, 0.5059], ["Si", 0.3333, 0.3333, 0.5059], ["Si", 0.5, 0.6667, 0.5059], ["Si", 0.5, 0.1667, 0.5059], ["Si", 0.6667, 0.5, 0.5059], ["Si", 0.8333, 0.8333, 0.5059], ["Si", 0.6667, 1.0, 0.5059], ["Si", 0.8333, 0.3333, 0.5059], ["Si", 0.0, 0.6667, 0.5059], ["Si", 0.0, 0.1667, 0.5059], ["C", 0.1667, 0.6667, 0.4916], ["C", 0.3333, 0.0, 0.4916], ["C", 0.1667, 0.1667, 0.4916], ["C", 0.3333, 0.5, 0.4916], ["C", 0.5, 0.8333, 0.4916], ["C", 0.5, 0.3333, 0.4916], ["C", 0.6667, 0.6667, 0.4916], ["C", 0.8333, 0.0, 0.4916], ["C", 0.6667, 0.1667, 0.4916], ["C", 0.8333, 0.5, 0.4916], ["C", 0.0, 0.8333, 0.4916], ["C", 0.0, 0.3333, 0.4916], ["Si", 0.1667, 0.6667, 0.4489], ["Si", 0.3333, 0.0, 0.4489], ["Si", 0.1667, 0.1667, 0.4489], ["Si", 0.3333, 0.5, 0.4489], ["Si", 0.5, 0.8333, 0.4489], ["Si", 0.5, 0.3333, 0.4489], ["Si", 0.6667, 0.6667, 0.4489], ["Si", 0.8333, 0.0, 0.4489], ["Si", 0.6667, 0.1667, 0.4489], ["Si", 0.8333, 0.5, 0.4489], ["Si", 0.0, 0.8333, 0.4489], ["Si", 0.0, 0.3333, 0.4489], ["C", 1.0, 0.5, 0.4348], ["C", 0.1667, 0.8333, 0.4348], ["C", 0.0, 0.0, 0.4348], ["C", 0.1667, 0.3333, 0.4348], ["C", 0.3333, 0.6667, 0.4348], ["C", 0.3333, 0.1667, 0.4348], ["C", 0.5, 0.5, 0.4348], ["C", 0.6667, 0.8333, 0.4348], ["C", 0.5, 1.0, 0.4348], ["C", 0.6667, 0.3333, 0.4348], ["C", 0.8333, 0.6667, 0.4348], ["C", 0.8333, 0.1667, 0.4348], ["Si", 1.0, 0.5, 0.392], ["Si", 0.1667, 0.8333, 0.392], ["Si", 0.0, 0.0, 0.392], ["Si", 0.1667, 0.3333, 0.392], ["Si", 0.3333, 0.6667, 0.392], ["Si", 0.3333, 0.1667, 0.392], ["Si", 0.5, 0.5, 0.392], ["Si", 0.6667, 0.8333, 0.392], ["Si", 0.5, 1.0, 0.392], ["Si", 0.6667, 0.3333, 0.392], ["Si", 0.8333, 0.6667, 0.392], ["Si", 0.8333, 0.1667, 0.392], ["C", 0.1667, 0.6667, 0.3777], ["C", 0.3333, 0.0, 0.3777], ["C", 0.1667, 0.1667, 0.3777], ["C", 0.3333, 0.5, 0.3777], ["C", 0.5, 0.8333, 0.3777], ["C", 0.5, 0.3333, 0.3777], ["C", 0.6667, 0.6667, 0.3777], ["C", 0.8333, 0.0, 0.3777], ["C", 0.6667, 0.1667, 0.3777], ["C", 0.8333, 0.5, 0.3777], ["C", 0.0, 0.8333, 0.3777], ["C", 0.0, 0.3333, 0.3777], ["H", 0.1667, 0.6667, 0.3535], ["H", 0.3333, 0.0, 0.3535], ["H", 0.1667, 0.1667, 0.3535], ["H", 0.3333, 0.5, 0.3535], ["H", 0.5, 0.8333, 0.3535], ["H", 0.5, 0.3333, 0.3535], ["H", 0.6667, 0.6667, 0.3535], ["H", 0.8333, 0.0, 0.3535], ["H", 0.6667, 0.1667, 0.3535], ["H", 0.8333, 0.5, 0.3535], ["H", 0.0, 0.8333, 0.3535], ["H", 0.0, 0.3333, 0.3535], ["Si", 0.9982, 0.4984, 0.003], ["Si", 0.1649, 0.834, 0.9983], ["Si", 0.0038, 0.0066, 0.0017], ["Si", 0.1677, 0.3334, 0.0013], ["Si", 0.3347, 0.6719, 0.9974], ["Si", 0.3278, 0.1696, 0.0008], ["Si", 0.4994, 0.5013, 0.999], ["Si", 0.6676, 0.8336, 0.0001], ["Si", 0.5013, 0.0082, 0.9993], ["Si", 0.6663, 0.338, 0.9992], ["Si", 0.838, 0.6743, 0.9989], ["Si", 0.8356, 0.1753, 1.0], ["C", 0.1669, 0.6687, 0.0131], ["C", 0.3312, 0.002, 0.0129], ["C", 0.1669, 0.1698, 0.0166], ["C", 0.3335, 0.5045, 0.0129], ["C", 0.5006, 0.8378, 0.013], ["C", 0.4979, 0.3341, 0.0138], ["C", 0.668, 0.6676, 0.014], ["C", 0.834, 0.0048, 0.0129], ["C", 0.6684, 0.1719, 0.014], ["C", 0.8336, 0.5045, 0.0139], ["C", 0.0024, 0.8381, 0.014], ["C", 0.0021, 0.3346, 0.0155], ["Si", 0.1672, 0.6674, 0.0565], ["Si", 0.3326, 0.0002, 0.0564], ["Si", 0.167, 0.1672, 0.0581], ["Si", 0.3335, 0.5012, 0.0563], ["Si", 0.4997, 0.8337, 0.0562], ["Si", 0.4995, 0.3332, 0.0566], ["Si", 0.6669, 0.6663, 0.0566], ["Si", 0.8331, 0.001, 0.0566], ["Si", 0.6669, 0.1674, 0.0567], ["Si", 0.8326, 0.5009, 0.0568], ["Si", 0.0005, 0.8339, 0.0568], ["Si", 0.0003, 0.333, 0.0576], ["C", 0.1667, 0.5, 0.0711], ["C", 0.3333, 0.8333, 0.0711], ["C", 0.1667, 1.0, 0.0711], ["C", 0.3333, 0.3333, 0.0711], ["C", 0.5, 0.6667, 0.0711], ["C", 0.5, 0.1667, 0.0711], ["C", 0.6667, 0.5, 0.0711], ["C", 0.8333, 0.8333, 0.0711], ["C", 0.6667, 1.0, 0.0711], ["C", 0.8333, 0.3333, 0.0711], ["C", 0.0, 0.6667, 0.0711], ["C", 0.0, 0.1667, 0.0711], ["Si", 0.1667, 0.5, 0.1139], ["Si", 0.3333, 0.8333, 0.1139], ["Si", 0.1667, 1.0, 0.1139], ["Si", 0.3333, 0.3333, 0.1139], ["Si", 0.5, 0.6667, 0.1139], ["Si", 0.5, 0.1667, 0.1139], ["Si", 0.6667, 0.5, 0.1139], ["Si", 0.8333, 0.8333, 0.1139], ["Si", 0.6667, 1.0, 0.1139], ["Si", 0.8333, 0.3333, 0.1139], ["Si", 0.0, 0.6667, 0.1139], ["Si", 0.0, 0.1667, 0.1139], ["C", 0.1667, 0.6667, 0.1281], ["C", 0.3333, 0.0, 0.1281], ["C", 0.1667, 0.1667, 0.1281], ["C", 0.3333, 0.5, 0.1281], ["C", 0.5, 0.8333, 0.1281], ["C", 0.5, 0.3333, 0.1281], ["C", 0.6667, 0.6667, 0.1281], ["C", 0.8333, 0.0, 0.1281], ["C", 0.6667, 0.1667, 0.1281], ["C", 0.8333, 0.5, 0.1281], ["C", 0.0, 0.8333, 0.1281], ["C", 0.0, 0.3333, 0.1281], ["Si", 0.1667, 0.6667, 0.1708], ["Si", 0.3333, 0.0, 0.1708], ["Si", 0.1667, 0.1667, 0.1708], ["Si", 0.3333, 0.5, 0.1708], ["Si", 0.5, 0.8333, 0.1708], ["Si", 0.5, 0.3333, 0.1708], ["Si", 0.6667, 0.6667, 0.1708], ["Si", 0.8333, 0.0, 0.1708], ["Si", 0.6667, 0.1667, 0.1708], ["Si", 0.8333, 0.5, 0.1708], ["Si", 0.0, 0.8333, 0.1708], ["Si", 0.0, 0.3333, 0.1708], ["C", 1.0, 0.5, 0.1849], ["C", 0.1667, 0.8333, 0.1849], ["C", 0.0, 0.0, 0.1849], ["C", 0.1667, 0.3333, 0.1849], ["C", 0.3333, 0.6667, 0.1849], ["C", 0.3333, 0.1667, 0.1849], ["C", 0.5, 0.5, 0.1849], ["C", 0.6667, 0.8333, 0.1849], ["C", 0.5, 1.0, 0.1849], ["C", 0.6667, 0.3333, 0.1849], ["C", 0.8333, 0.6667, 0.1849], ["C", 0.8333, 0.1667, 0.1849], ["Si", 1.0, 0.5, 0.2278], ["Si", 0.1667, 0.8333, 0.2278], ["Si", 0.0, 0.0, 0.2278], ["Si", 0.1667, 0.3333, 0.2278], ["Si", 0.3333, 0.6667, 0.2278], ["Si", 0.3333, 0.1667, 0.2278], ["Si", 0.5, 0.5, 0.2278], ["Si", 0.6667, 0.8333, 0.2278], ["Si", 0.5, 1.0, 0.2278], ["Si", 0.6667, 0.3333, 0.2278], ["Si", 0.8333, 0.6667, 0.2278], ["Si", 0.8333, 0.1667, 0.2278], ["C", 0.1667, 0.6667, 0.242], ["C", 0.3333, 0.0, 0.242], ["C", 0.1667, 0.1667, 0.242], ["C", 0.3333, 0.5, 0.242], ["C", 0.5, 0.8333, 0.242], ["C", 0.5, 0.3333, 0.242], ["C", 0.6667, 0.6667, 0.242], ["C", 0.8333, 0.0, 0.242], ["C", 0.6667, 0.1667, 0.242], ["C", 0.8333, 0.5, 0.242], ["C", 0.0, 0.8333, 0.242], ["C", 0.0, 0.3333, 0.242], ["H", 0.1667, 0.6667, 0.2662], ["H", 0.3333, 0.0, 0.2662], ["H", 0.1667, 0.1667, 0.2662], ["H", 0.3333, 0.5, 0.2662], ["H", 0.5, 0.8333, 0.2662], ["H", 0.5, 0.3333, 0.2662], ["H", 0.6667, 0.6667, 0.2662], ["H", 0.8333, 0.0, 0.2662], ["H", 0.6667, 0.1667, 0.2662], ["H", 0.8333, 0.5, 0.2662], ["H", 0.0, 0.8333, 0.2662], ["H", 0.0, 0.3333, 0.2662], ["B", 0.3331, 0.7184, 0.8799], ["O", 0.8354, 0.6478, 0.6573], ["O", 0.9544, 0.9338, 0.8611], ["O", 0.1747, 0.8481, 0.6576], ["O", 0.0058, 0.5055, 0.7863], ["B", 0.8016, 0.7588, 0.7997], ["Y", 0.7194, 0.8637, 0.8587], ["O", 0.1542, 0.821, 0.9609], ["O", 0.2044, 0.8902, 0.8311], ["O", 0.941, 0.6231, 0.7325], ["O", 0.3313, 0.8157, 0.903], ["O", 0.1856, 0.0821, 0.8032], ["Y", 0.1309, 0.6354, 0.9299], ["O", 0.1494, 0.2563, 0.8714], ["O", 0.2797, 0.9421, 0.7813], ["Y", 0.9771, 0.7416, 0.8498], ["Y", 0.5013, 0.7094, 0.7545], ["O", 0.4696, 0.4697, 0.8603], ["O", 0.9263, 0.7301, 0.7946], ["O", 0.7185, 0.8794, 0.7343], ["O", 0.0122, 0.7169, 0.8996], ["O", 0.4946, 0.4964, 0.6579], ["Y", 0.539, 0.8755, 0.9343], ["Y", 0.6355, 0.9587, 0.6884], ["O", 0.6509, 0.7909, 0.9033], ["Y", 0.6542, 0.5094, 0.6899], ["O", 0.4746, 0.5181, 0.7223], ["O", 0.9716, 0.9595, 0.7227], ["O", 0.2273, 0.5819, 0.8868], ["O", 0.3168, 0.6515, 0.6563], ["O", 0.1503, 0.3142, 0.7187], ["B", 0.2117, 0.2391, 0.8964], ["Y", 0.0313, 0.1211, 0.8297], ["Y", 0.0004, 0.1523, 0.6849], ["O", 0.3187, 0.12, 0.7286], ["B", 0.0226, 0.4702, 0.8162], ["O", 0.5305, 0.9348, 0.7673], ["Y", 0.7729, 0.0425, 0.7711], ["O", 0.6039, 0.4418, 0.9018], ["O", 0.8263, 0.1515, 0.6572], ["B", 0.1579, 0.1769, 0.9535], ["O", 0.5087, 0.1342, 0.8095], ["B", 0.8239, 0.8527, 0.7235], ["O", 0.2984, 0.1726, 0.9628], ["O", 0.7801, 0.7243, 0.7099], ["B", 0.3825, 0.9687, 0.9015], ["O", 0.8532, 0.6945, 0.9619], ["O", 0.23, 0.8239, 0.7174], ["B", 0.8296, 0.3788, 0.6709], ["B", 0.479, 0.4243, 0.7437], ["B", 0.2227, 0.9764, 0.8066], ["O", 0.5041, 0.0239, 0.9625], ["B", 0.4824, 0.4114, 0.8856], ["O", 0.5858, 0.3895, 0.7385], ["Y", 0.7795, 0.5093, 0.7696], ["O", 0.6435, 0.3905, 0.8097], ["O", 0.3907, 0.3796, 0.7685], ["O", 0.6816, 0.6579, 0.7778], ["O", 0.341, 0.176, 0.657], ["O", 0.8519, 0.2089, 0.9623], ["B", 0.2931, 0.7395, 0.7201], ["O", 0.3352, 0.6872, 0.96], ["Y", 0.0128, 0.3762, 0.7452], ["Y", 0.4954, 0.2225, 0.9313], ["Y", 0.1068, 0.7302, 0.7641], ["O", 0.6665, 0.8301, 0.6571], ["Y", 0.3164, 0.4997, 0.6858], ["O", 0.5907, 0.1302, 0.7124], ["Y", 0.3623, 0.0352, 0.6863], ["O", 0.5001, 0.4986, 0.9625], ["O", 0.9582, 0.3732, 0.919], ["O", 0.0042, 0.2025, 0.7743], ["Y", 0.0016, 0.787, 0.6908], ["O", 0.8233, 0.3603, 0.7018], ["O", 0.0533, 0.363, 0.8229], ["O", 0.4275, 0.7737, 0.71], ["O", 0.1595, 0.3264, 0.6562], ["O", 0.8417, 0.911, 0.7985], ["O", 0.1304, 0.1551, 0.9206], ["O", 0.6956, 0.3441, 0.6572], ["Y", 0.0658, 0.9076, 0.9262], ["O", 0.0004, 0.9825, 0.658], ["Y", 0.0257, 0.3809, 0.8723], ["O", 0.9611, 0.4626, 0.6571], ["B", 0.7412, 0.2244, 0.7208], ["O", 0.5025, 0.9962, 0.6561], ["O", 0.8477, 0.1371, 0.8593], ["Y", 0.669, 0.6326, 0.9335], ["O", 0.0069, 0.5445, 0.84], ["O", 0.6681, 0.0111, 0.8242], ["O", 0.2881, 0.014, 0.9069], ["O", 0.3588, 0.3003, 0.9007], ["O", 0.434, 0.7783, 0.8585], ["B", 0.9273, 0.3417, 0.9487], ["Y", 0.4308, 0.8807, 0.8143], ["O", 0.7261, 0.2548, 0.8387], ["Y", 0.4902, 0.1283, 0.7579], ["O", 0.7564, 0.2706, 0.7537], ["B", 0.6217, 0.2595, 0.8197], ["O", 0.2254, 0.616, 0.7388], ["O", 0.9914, 0.4732, 0.9656], ["O", 0.4356, 0.6761, 0.8003], ["O", 0.16, 0.3028, 0.9644], ["O", 0.829, 0.1517, 0.7191], ["O", 0.6638, 0.3419, 0.9627], ["B", 0.743, 0.1352, 0.8412], ["O", 0.0346, 0.0345, 0.9647], ["Y", 0.5134, 0.5224, 0.8145], ["Y", 0.175, 0.1678, 0.7537], ["O", 0.668, 0.8251, 0.9633], ["O", 0.7389, 0.6979, 0.8309], ["O", 0.5278, 0.0562, 0.9018]]}, "definitions": "The barrier for holes is the channel's valence edge less the insulator's, and that for electrons is the insulator's conduction edge less the channel's. By our own rule, the glass's valence edge passes over one filled level for every 20 anions, which in oxides usually puts it 0.2 to 0.7 eV under the highest, and with nitrogen can put it further. Its conduction edge passes over up to as many empty levels that are spread over fewer than ten atoms.", "run_times": ["r²SCAN and HSE06 on the channel's crystal (8 atoms): 8 s on 16 vCPUs (Intel Xeon).", "melt, quench and vibrations of the glass with PET-MAD, 6 runs (110 atoms): 1,364 to 1,529 s each on 4 vCPUs (Intel Xeon).", "r²SCAN relaxation of the glass in the DFT code, 6 runs (110 atoms): 277 to 984 s each on 16 vCPUs (AMD EPYC, Intel Xeon).", "levels of the glass in the DFT code, once with HSE06 and twice with dielectric-dependent PBE0, 6 runs (110 atoms): 266 to 336 s each on 16 vCPUs (AMD EPYC).", "melt and quench of the insulator on the channel with PET-MAD, 10 runs (280 atoms): 741 to 1,425 s each on 16 vCPUs (AMD EPYC).", "r²SCAN relaxation of the stack in the DFT code, 10 runs (376 atoms): 195 to 433 s each on 16 vCPUs (AMD EPYC, Intel Xeon)."]}